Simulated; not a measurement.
{"formula": "Ti2MnPtSb2", "space_group": "R3m", "property": "plasma frequency and Fermi velocity", "method": {"name": "r²SCAN", "program": "The DFT code and BoltzTraP2 26.3.1", "known_error": "In our tests on 28 metals, its plasma frequencies missed the measured ones by 13% in the median and were mostly too high, most of all in the magnets Fe and FeSn, at 1.7 and 2.6 times the measured."}, "notes": ["BoltzTraP2 interpolated the bands from 1248 irreducible k-points. The sums over the Fermi surface are at 300 K, without spin–orbit coupling. The plasma frequency is Drude's, unscreened. All electrons are taken to have one mean free path λ, which isn't calculated. Correlations that make electrons heavier are left out.", "These are the figures of the magnetic order that is given, and can change much with that order.", "The remaining notes are on the crystal's structure and ground state.", "r²SCAN can give a metal moments that are too large, or that the real one lacks, and can choose the wrong order."], "caution": "The crystal's structure or ground state is in some doubt; see the notes after the results.", "structure": {"cell": {"a": 4.331, "c": 21.316}, "sites": [["Ti", "3a", 0, 0, 0], ["Ti", "3a", 0, 0, 0.4942], ["Mn", "3a", 0, 0, 0.1206], ["Pt", "3a", 0, 0, 0.624], ["Sb", "3a", 0, 0, 0.2416], ["Sb", "3a", 0, 0, 0.751]], "relaxed_in": "r²SCAN", "starting_structure": "a calculated one, made by putting other elements into a structure from the Materials Project or the Crystallography Open Database and relaxing it with the learned potential PET-OMat"}, "values": {"plasma_frequency_eV": 1.65, "rms_fermi_velocity_1e5_m_per_s": 2.58, "resistivity_times_mean_free_path_1e-16_ohm_m2": 49.9, "lowest_plasma_frequency_eV": 1.39, "highest_plasma_frequency_eV": 1.77, "resistivity_times_mean_free_path_along_best_axis_1e-16_ohm_m2": 46.2, "resistivity_times_mean_free_path_along_worst_axis_1e-16_ohm_m2": 59.4, "spin_polarisation_of_current_percent": -100}, "ground_state": {"method": "r²SCAN", "program": "dft", "energy_above_hull_meV_per_atom": 11, "magnetic_order": "ferrimagnetic", "kind_of_order_is_decided_in_this_method": false}, "notes_on_the_results": {"notes": ["The plasma frequency is 1.77 eV in the ab plane and 1.39 along c, with a root mean square of 1.65.", "The resistivity times λ is 46.2 × 10⁻¹⁶ Ω m² in the ab plane and 59.4 along c, with a harmonic mean of 49.9.", "The mean plasma frequency is 0.04 eV for the majority spin and 1.65 eV for the minority spin, which add in squares. In these sums the two spins have 0.00 and 0.30 states per eV and atom. With one relaxation time, the current's spin polarisation is 100%, in favour of the minority spin.", "The remaining notes are on the crystal's structure and ground state.", "The magnetic order is undecided, since the lowest states are too close to rank with confidence."]}, "run_times": {"this_property": ["r²SCAN single point with band energies, 8 runs (6 atoms, 864 k-points, spin-polarised): from 16 s (bands at 88 k-points) to 47 s (bands at 624 k-points) on 16 vCPUs (AMD EPYC), summing to 4.3 min.", "BoltzTraP2, band interpolation and Boltzmann transport, 4 runs (6 atoms, 5 bands): from 3 s (88 irreducible k-points) to 9 s (1,248 irreducible k-points) on 4 vCPUs (AMD EPYC), summing to 20 s.", "Together these used 70 vCPU-minutes."]}}